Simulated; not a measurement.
{"formula": "YIr", "space_group": "Pnma", "property": "optical response and colour of a metal", "method": {"name": "r²SCAN", "program": "dft", "known_error": "In our tests on 21 metals, its reflectance near 633 nm missed the measured one by 4 percentage points in the median, but by 19 to 28 in copper, TiN and AuAl₂, and in an earlier test by 38 in VN."}, "notes": ["The spectrum is that of independent particles, without local fields or spin–orbit coupling. The free electrons' damping isn't calculated, but taken as 0.1 eV. The transitions between bands are smeared by 0.1 eV, and their lifetimes, which would smooth peaks and dips, are left out.", "A reflectance is a flat surface's at normal incidence, and the colour is that of its mirror reflection in daylight. They and ε are means over polarisations. The film is free-standing and has that mean ε, and the sunlight is AM1.5G. The sphere is far smaller than the wavelength, and a value for a range is a mean over photon energy.", "The lowest plasmon is taken as the first energy at which ε₁ rises through zero with an ε₂ under 2, or under 5 if that zero is sharp. The strongest peak of energy loss can lie far higher. Over 8 eV ε₁ often grazes zero, so the plasmon can be many eV wide, and another zero could have counted. Its energy hasn't been tested against measurement."], "caution": "The crystal's structure or ground state is in some doubt; see the notes after the results.", "values": {"unscreened_plasma_energy_of_free_electrons_eV": 1.98, "least_unscreened_plasma_energy_over_polarisations_eV": 1.24, "polarisation_of_plasmon_and_onset": "along b", "lowest_plasmon_eV": 9.68, "interband_onset_eV": null, "reflectance_percent": {"450 nm": 57, "550 nm": 56, "633 nm": 58, "650 nm": 58}, "permittivity_at_633_nm": {"ε1": 1.2, "ε2": 27}, "interband_ε2": {"0.5 eV": 49, "0.75 eV": 50, "1 eV": 40, "1.25 eV": 36, "1.5 eV": 30, "2 eV": 27, "3 eV": 14, "5 eV": 8.0}, "colour_CIELAB": {"L*": 80, "a*": 1, "b*": 0, "C*": 1}, "sunlight_absorbed_by_an_opaque_piece_percent": 42, "daylight_through_a_10_nm_film_percent": 19, "width_of_hyperbolic_range_eV": 0.0, "absorption_of_a_small_sphere_in_water_um2_per_um3": {"400 to 700 nm": 13, "700 to 1350 nm": 3.8}, "mean_interband_ε2_from_800_to_2500_nm": 41}, "structure": {"cell": {"a": 7.492, "b": 4.164, "c": 5.605}, "sites": [["Y", "4c", 0.1762, 0.25, 0.114], ["Ir", "4c", 0.0361, 0.25, 0.6272]], "relaxed_in": "r²SCAN", "starting_structure": "a calculated one from the Alexandria database"}, "ground_state": {"method": "r²SCAN", "program": "dft", "energy_above_hull_meV_per_atom": 74, "magnetic_order": "none"}, "notes_on_the_results": {"notes": ["The free electrons' plasma energy is 1.98 eV (1.8 along a, 2.6 along b and 1.2 along c). The plasmon is given for light polarised along b, where the crystal conducts best. That polarisation's ε₁ first rises through zero at 0.27 eV, but with an ε₂ of 110 that is too damped to count as a plasmon. The lowest zero that is sharp, or has little loss, is the plasmon at 9.68 eV.", "Up to 8 eV, the mean ε₂ of the transitions between bands has a local peak of 50 at 0.7 eV. For light polarised along b, the ε₂ of the transitions between bands is already over 1 at 0.3 eV, the lowest energy that is looked at, so no onset is given. A clear window, in which it stays under 1 just above the plasmon, is looked for only where the plasmon lies under 5 eV.", "At 633 nm, by axis, ε is 4.6 + 26i along a, −2.3 + 31i along b and 1.4 + 25i along c. Depending on the polarisation, it reflects 56% along a, 62% along b and 56% along c, a contrast of 6 points.", "The absorption of a small sphere of it in water has no strong, clear peak between 0.5 and 5 eV, but rises to 64 μm² per μm³ by 5 eV. The sphere's plasmon needs ε₁ near −3.5 and a small ε₂.", "From 1.87 eV to 3.18 eV, ε₁ is negative for one polarisation and positive for another, and that is the widest of several such stretches. But to count as hyperbolic it has to be larger in size than ε₂ in both, and no such range is 0.05 eV wide. Within that stretch it comes nearest at 2.44 eV, where ε is −0.47 + 23i along a, −9.1 + 21i along b and 5.1 + 19i along c.", "The remaining notes are on the crystal's structure and ground state.", "Another structure of this formula, a measured one (COD 1523282) in space group Pm-3m, lies 74 meV per atom below the crystal."]}, "run_times": {"this_property": ["r²SCAN single point with independent-particle optics (8 atoms, 360 k-points, 180-point k-mesh for the optics, 147 bands, k·p interpolation between the k-points): 1.7 min on 4 vCPUs (Intel Xeon)."]}}